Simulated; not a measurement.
{"film": "amorphous Ga–Zn oxide (Ga:Zn = 2:1)", "defect": "one H in an oxygen vacancy", "method": "Plane-wave PAW DFT in VASP 6.6.1, with the potentials In_d, Ga_d_GW, Zn, O and H, at 450 eV, in a periodic amorphous cell of about 72 metal atoms, made self-consistent at the one k-point (¼, ¼, ¼). Each run begins with a rough one in PBEsol, which in a charged cell gives a BRMIX warning, as it starts from neutral atoms. Every run is a single point at a structure that r²SCAN relaxed in our DFT code, in a cell that a learned potential had quenched. A defect's structure is a minimum from a search about one site. It needn't be the lowest there, nor its charge the stable one. The cell has one defect for about 100 O, and a uniform background cancels any charge. Its O are matched to the perfect film's by the least movement, which also names any vacant site, and a distance from the defect is from the nearest of that site and its H. r²SCAN and LAK are meta-GGAs, and HSE06 is a screened hybrid. A quadrupole coupling, as NMR sees it, is C_Q = eQV_zz/h, where V_zz is the largest principal value in size of the electric field gradient at the nucleus, with the atoms at rest and no spin. η is that tensor's asymmetry, from 0 to 1, and near 1 the sign of C_Q means little. Q is 2.85783 for ²H, −25.58 for ¹⁷O, 772 for ¹¹⁵In, 107 for ⁷¹Ga and 122 for ⁶⁷Zn, in mb (Pyykkö, Mol. Phys. 116, 1328, 2018), the last good to 8%. The cores are frozen, so their polarisation is left out. The atoms described are any H, any hydroxyl's O, the nearest metal to any H on metal and, where electrons are trapped, the nearby metal or pair of metals whose spheres gain most s electrons in r²SCAN. Beside an H, those must also match the metals that hold the electrons in our DFT code. If that leaves no O or no metal, the most changed one is added, which is that within 4 Å whose 1s level the defect moves most, up or down. In, Ga and Zn count as bonded to O within 2.65, 2.35 and 2.5 Å, and to H within 2.45, 2.2 and 2.25, and H to O within 1.3.", "film's_making": "The film is modelled by 8 cubic, periodic and stoichiometric cells of 168 atoms, with no surface and no hydrogen of their own. A learned potential cooled each from a melt, at 10 K/ps from 1,900 to 700 K, at no pressure. r²SCAN relaxed the cells to zero pressure, though a cube keeps a shear stress of about 1 GPa, and aged them: it put a vacancy (neutral, and +2) or a proton at each O, or a hydride beside each metal atom, relaxed, undid that and relaxed again, and kept any form that was over 0.04 eV lower with no O–O or metal–metal bond. A wider search can still find lower ones. A sputtered or ALD film isn't made so, and its structure may differ.", "known_errors": "Against PySCF's r²SCAN with all electrons in 11 small molecules, the gradients at In, Ga and Zn were on average 10 to 12% too small with the usual potentials, and 2 to 4% with semicore ones, which free the next s and p shells. With either they were about 4% too small at O, and 3% too large at H. In four cells of amorphous InGaZnO₄, semicore potentials raised In's by 10%, Ga's by 9% and Zn's by 4%. No value here is corrected for that. In five defects' cells with the usual potentials, a cutoff of 600 eV or four k-points moved an element's in r²SCAN by under 1% on average. No larger cell was tried, and no second code has repeated a film.", "lab_check": "Against seven measured couplings of Zn, Ga and O in crystalline oxides and hydroxides, r²SCAN's median miss was 20%, which misses our bar of 15%, LAK's 20% and HSE06's 18%. r²SCAN's were 20 to 26% too small at three Ga, 43% at the one Zn, and up to 17% too large at three O. With semicore potentials, which we tried afterwards, its median miss was 18%. We found none at In or H, or in a film.", "series": "Quadrupole couplings: single H atoms in oxygen vacancies in amorphous Ga–Zn oxide (Ga:Zn = 2:1)", "cell": {"name": "cell 4, site 161", "atoms_with_no_defect": "Ga48 Zn24 O96", "side_Å": 12.8, "film's_density_g/cm³": 5.08}, "charge": "−1", "hydrogen_is": "H on metal", "metals_about_the_vacant_site_in_the_perfect_film": "Ga2Zn", "atoms_within_4_Å_of_the_defect_or_described_below,_by_their_numbers_in_this_cell,_xyz_in_Å": "the vacant site: -1.30 0.90 1.46; H 167: 0.00 0.00 0.00; Ga 42: -1.41 -0.07 0.77; Zn 66: 1.61 0.01 0.51; Zn 69: -3.02 1.33 1.99; Ga 30: 0.12 1.57 3.29; O 74: 0.00 -1.17 -2.11; O 132: 1.81 1.12 -1.20; O 145: -1.27 -1.94 0.90; O 121: 1.25 1.28 1.92; Ga 6: 0.66 0.48 -2.51; Ga 39: -1.18 3.54 1.22; O 111: -2.44 0.06 -1.10; O 86: -0.86 0.14 4.02; O 78: -0.78 3.13 3.00; O 80: -0.34 2.86 -0.29; O 165: -2.98 3.18 1.25; Zn 56: -1.72 1.99 -1.45; O 95: 2.78 -1.28 -0.43; O 144: -4.36 -0.10 1.23; Ga 12: -1.83 -1.36 -2.31; Ga 21: 1.42 2.89 -0.87; O 149: 1.63 -2.32 1.90; O 77: -3.67 1.26 3.91; O 139: -0.64 1.64 -3.05; Ga 25: -0.93 -3.49 -0.22; Ga 29: 2.18 -2.94 0.31; O 72: 0.85 -3.55 -0.76; Ga 8: -4.28 -0.05 -0.61; O 143: -2.83 -2.02 3.32; Ga 24: -2.35 0.71 5.10; Ga 45: -1.41 -2.84 2.53", "about_this_form": ["A wider search in r²SCAN has since found a lower form at this site and charge.", "The perfect film here is a lower form of the cell, to which the search for this defect led.", "Its H is bonded as at charge +1, and metals nearby trap the two further electrons. Except in Ga-rich films with no In, such forms nearly always lie over their site's form at +1 in HSE06, even with the Fermi level at the conduction edge."], "nuclei": [{"nucleus": "²H of atom 167", "is": "an H on metal", "neighbours_(and_how_many_O_each_metal_has)": "Ga at 1.61 Å (2 O), Zn at 1.69 Å (3 O); nearest O at 2.41 and 2.44 Å", "C_Q_MHz": {"r²SCAN": 0.091, "LAK": 0.093, "HSE06": 0.093}, "η": {"r²SCAN": 0.3, "LAK": 0.31, "HSE06": 0.31}}, {"nucleus": "¹⁷O of atom 74", "is": "the most changed O within 4 Å", "neighbours_(and_how_many_O_each_metal_has)": "Ga at 1.82 Å (4 O), Ga at 1.85 Å (4 O), Zn at 2.07 Å (5 O)", "from_the_defect_Å": 2.41, "in_the_perfect_film": "Ga at 1.87 Å (4 O), Ga at 1.88 Å (4 O), Ga at 2.00 Å (4 O)", "moved_from_there_Å": 0.76, "in_the_perfect_film_in_r²SCAN": {"C_Q_MHz": 5.36, "η": 0.33}, "C_Q_MHz": {"r²SCAN": 5.28, "LAK": 5.04, "HSE06": 5.39}, "η": {"r²SCAN": 0.35, "LAK": 0.35, "HSE06": 0.36}}, {"nucleus": "⁷¹Ga of atom 42", "is": "a metal with a share of the trapped electrons", "neighbours": "O at 1.88 and 2.14 Å; H at 1.61 Å; nearest metal Zn at 2.46 Å", "from_the_defect_Å": 1.19, "in_the_perfect_film": "O at 1.81, 1.83, 1.85 and 2.00 Å; nearest metal Zn at 2.97 Å", "moved_from_there_Å": 0.71, "s_electrons_gained_in_r²SCAN": 0.2, "in_the_perfect_film_in_r²SCAN": {"C_Q_MHz": 36.6, "η": 0.31}, "C_Q_MHz": {"r²SCAN": -41.8, "LAK": -43.3, "HSE06": -42.9}, "η": {"r²SCAN": 0.9, "LAK": 0.87, "HSE06": 0.88}}, {"nucleus": "⁶⁷Zn of atom 69", "is": "a metal with a share of the trapped electrons", "neighbours": "O at 1.99, 2.03 and 2.10 Å; nearest metal Ga at 2.46 Å", "from_the_defect_Å": 1.85, "in_the_perfect_film": "O at 1.94, 1.99, 2.01 and 2.02 Å; nearest metal Ga at 2.97 Å", "moved_from_there_Å": 0.23, "s_electrons_gained_in_r²SCAN": 0.07, "in_the_perfect_film_in_r²SCAN": {"C_Q_MHz": -17.3, "η": 0.93}, "C_Q_MHz": {"r²SCAN": 19.7, "LAK": 20.1, "HSE06": 20.0}, "η": {"r²SCAN": 0.2, "LAK": 0.22, "HSE06": 0.22}}], "other_atoms_within_4_Å": {"columns": "the atom (and its neighbours), its distance from the defect in Å, C_Q in MHz in the perfect film in r²SCAN, the same here in r²SCAN, LAK and HSE06, and η here in r²SCAN", "rows": ["Zn 66 (3 O and 1 H, was 3 O) 1.69 44.9 -22.4 -22.6 -23.4 0.63", "Ga 30 (4 O, was 5 O) 2.41 12.6 17.0 17.3 17.9 0.32", "O 132 (Ga2Zn) 2.45 4.30 3.96 3.80 4.06 0.75", "O 145 (Ga3) 2.49 5.05 5.57 5.23 5.73 0.26", "O 121 (GaZn2) 2.62 6.32 6.06 5.77 6.17 0.65", "Ga 6 (4 O) 2.64 -14.0 12.6 12.7 13.3 0.32", "Ga 39 (4 O) 2.65 22.5 19.0 19.0 19.7 0.46", "O 111 (Ga3Zn, was Ga2Zn) 2.67 5.27 2.36 2.21 2.49 0.62", "O 86 (Ga3) 2.71 7.17 6.40 6.14 6.52 0.24", "O 78 (Ga2Zn) 2.76 5.41 5.67 5.36 5.81 0.26", "O 80 (Ga2Zn) 2.79 5.81 5.96 5.61 6.10 0.73", "O 165 (GaZn2) 2.83 5.19 5.55 5.27 5.68 0.20", "Zn 56 (4 O) 3.00 -14.3 -16.9 -17.1 -17.4 0.53", "O 95 (GaZn3) 3.09 1.20 -1.79 -1.68 -1.84 0.71", "O 144 (Ga2Zn) 3.23 5.11 4.95 4.67 5.09 0.81", "Ga 12 (4 O) 3.24 -24.3 -13.8 -13.9 -14.4 0.98", "Ga 21 (4 O) 3.34 18.4 22.5 22.4 23.0 0.40", "O 149 (Ga2) 3.42 4.71 4.72 4.44 4.88 0.78", "O 77 (Ga2Zn) 3.42 6.37 6.29 5.86 6.50 0.55", "O 139 (GaZn2) 3.52 -3.62 -3.59 -3.46 -3.70 0.97", "Ga 25 (5 O) 3.62 8.1 12.0 12.1 12.4 0.34", "Ga 29 (4 O) 3.67 21.0 19.1 19.1 19.9 0.52", "O 72 (Ga2Zn) 3.73 5.44 5.00 4.73 5.14 0.58", "Ga 8 (4 O) 3.75 -7.6 10.3 10.3 10.9 0.86", "O 143 (Ga2Zn) 3.79 4.19 3.78 3.59 3.88 0.49", "Ga 24 (4 O) 3.79 18.0 19.6 19.4 20.2 0.49", "Ga 45 (4 O) 3.90 26.1 26.7 26.7 27.6 0.44"]}, "run_times": ["r²SCAN ground state, with core levels and field gradients, in VASP, 2 runs (168 atoms): 548 to 643 s each on 16 vCPUs (AMD EPYC, Intel Xeon).", "LAK ground state, with core levels and field gradients, in VASP (168 atoms): 502 s on 16 vCPUs (Intel Xeon).", "HSE06 ground state, with core levels and field gradients, in VASP (168 atoms): 2,927 s on 16 vCPUs (Intel Xeon)."]}